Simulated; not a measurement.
{"formula": "Ag2HgSnSe4", "space_group": "Pmn2_1", "property": "point defect", "of": {"defect": "Hg vacancy"}, "method": {"name": "HSE06 supercell at one k-point, with the atoms relaxed from where r²SCAN+rVV10 left them after a search in PBEsol, and corrected for its size, with r²SCAN+rVV10's changes of energy in a larger supercell of 96 atoms", "program": "VASP 6.6.1, with our DFT code for the band gap and the permittivities, and pydefect 0.10.1 for the correction", "known_error": "This sort of defect wasn't checked systematically, but donors' levels deeper than 0.1 eV were 0.3 eV from measured ones on average, and anion vacancies' 0.5 eV; those tests had no larger supercell, no relaxation in the hybrid and no host whose gap r²SCAN closes."}, "notes": ["Charges from +2 to −2 were calculated, in a supercell of 48 atoms whose images lie 10.3 Å apart. There, at one mean-value k-point, away from Γ, VASP relaxed 30 defect structures with PBEsol, and then, with r²SCAN+rVV10, the best at each charge that the defect held. A relaxation stops, often at its first step in the second functional, once it is predicted to gain under 4 meV more in the first or 8 meV in the second, and that gain is counted. One that runs out of steps may have up to 50 meV left. The size correction (after Kumagai and Oba) uses a static permittivity taken as 12.4 to 16.6 by axis. In our DFT code's perturbation theory with r²SCAN a polar vibration is too near zero in frequency to fix the permittivity, and that vibration is taken as real and very soft. That functional gives this crystal next to no gap, so the permittivity is a rough one, from a coarse k-mesh that avoids the points of high symmetry.", "Only the nearest neighbours are listed, so longer bonds may be left out.", "The remaining notes are on the crystal's structure and ground state.", "r²SCAN+rVV10 puts Cu's and Ag's filled d levels too high, so such a compound's gap is typically 0.6 to 1.1 eV too narrow, and can close."], "caution": "Some of these results are doubtful; see the notes after them.", "values": {"host_band_gap_eV": 0.47}, "structure": {"cell": {"a": 8.386, "b": 7.45, "c": 7.073}, "sites": [["Ag", "4b", 0.2438, 0.1794, 0], ["Hg", "2a", 0, 0.3518, 0.4695], ["Sn", "2a", 0, 0.6678, 0.9791], ["Se", "2a", 0, 0.3489, 0.8529], ["Se", "2a", 0, 0.6828, 0.3408], ["Se", "4b", 0.2554, 0.1562, 0.3665]], "relaxed_in": "r²SCAN+rVV10", "starting_structure": "a measured one from the Crystallography Open Database"}, "ground_state": {"method": "r²SCAN+rVV10", "program": "our DFT code", "energy_above_hull_meV_per_atom": 14, "magnetic_order": "none"}, "notes_on_the_results": {"notes": ["VASP then relaxed the perfect cell and five of the defect's structures in HSE06, on the same lattice but without dispersion forces. The perfect cell's atoms moved by up to 0.05 Å, which gained 0.09 eV, and the defect's structures were given the same moves beforehand. The valence-band top is the perfect cell's highest level, moved by r²SCAN's step from its k-point to the true top. The gap of 0.47 eV is HSE06's by our DFT code on r²SCAN's structure, plus the 0.04 eV by which relaxing widened it at the cell's k-point. Spin–orbit coupling is left out, and may narrow that gap by up to a few tenths of an eV.", "A carrier is widely spread in the hybrid. In so small a cell its exchange with itself and the size correction then make its level too deep, so that isn't settled. In our tests such acceptors came out 0.15 to 0.35 eV deeper than measured.", "With r²SCAN+rVV10, VASP also relaxed the states that are stable or nearly so in a larger supercell, of 96 atoms whose images lie 13.3 Å apart, and corrected them likewise. That changed their energies by +0.03 eV at 0, −0.24 eV at −1 and −0.11 eV at −2. HSE06 wasn't run in that cell, and its energies at those charges are given the same changes. A still larger cell might move a level by up to as much again, either way.", "As the Fermi level rises through the gap, the defect's charge goes from 0 to −1, then −2. (0/−1) isn't settled, and came out 0.35 eV above the valence-band top and 0.12 eV below the conduction-band bottom. (−1/−2) isn't settled, and came out 0.40 eV above the valence-band top and 0.08 eV below the conduction-band bottom. No positive state was found to be stable in the gap (though the crossing (+2/0) lies only 0.33 eV inside the valence band).", "Counting from the valence-band top, the study from r²SCAN+rVV10's energies, in HSE06's gap of 0.43 eV on r²SCAN's structure, has (0/−1) at 0.17 eV; (−1/−2) at 0.21 eV.", "At a charge of −2, its 4 nearest Se (at first 2.62 to 2.69 Å away) move by 0.1 to 0.4 Å inwards. At a charge of −1, with one unpaired electron and 30% of the atoms' spin on two Se, its 4 nearest Se (at first 2.62 to 2.69 Å away) move by 0.2 to 0.4 Å inwards. At a charge of 0, one Se atom nearby moves 1.1 Å towards the site, and then has 1 Se at 2.38 Å, 1 Ag at 2.67 Å and 1 Sn at 2.67 Å, while one other Se atom moves 1.0 Å towards the site.", "At a charge of +2 it can rearrange, but the best such structure that was found misses being stable by 0.66 eV where it comes nearest: one Se atom nearby moves 3.4 Å, into the empty site, and then has 3 Se at 2.41 to 2.66 Å.", "The defect's own relaxation in HSE06 gained 0.29 eV at +2, 0.02 eV at +1, 0.04 eV at 0, 0.01 eV at −1 and 0.01 eV at −2. At a charge of −1 a carrier has a wide orbital, which in so small a cell gains up to 0.10 eV too much by exchange with itself, so it may be bound that much less.", "At a charge of 0 or above, the vacancy's holes can bond the anions around it in many ways. So further starting structures brought those anions together, or moved one towards the empty site. The most promising new structures, if any, were also relaxed in r²SCAN+rVV10, and count where it finds them clearly lower. A still lower one isn't ruled out. That near the conduction-band bottom, and at so high a charge, (−1/−2) may not lie in the gap at all, given the error of the correction for the cell's size.", "In r²SCAN+rVV10 the crystal's bands meet or nearly do, so its step to the valence-band top is rough."]}, "run_times": {"this_property": ["Our DFT code, r²SCAN single point, 2 runs (16 atoms): 23 s (24 k-points) and 72 s (200 k-points) on 4 vCPUs (Intel Xeon).", "Our DFT code, r²SCAN single point with band energies (16 atoms, 120 k-points, bands at 127 k-points): 4 s on one H100 GPU.", "Our DFT code, r²SCAN single point with band energies, 2 runs (16 atoms, 120 k-points): 14 s (bands at 20 k-points) and 31 s (bands at 18 k-points) on 16 vCPUs.", "Our DFT code, r²SCAN single point with band energies (16 atoms, 54 k-points, bands at 4 k-points): 40 s on 4 vCPUs (Intel Xeon).", "Our DFT code, HSE06 single point with band energies, 2 runs (16 atoms, 36 k-points): 3.4 min (bands at 4 k-points) and 12 min (bands at 3 k-points) on 16 vCPUs (AMD EPYC).", "Our DFT code, HSE06 single point (16 atoms, 36 k-points): 9.7 min on 16 vCPUs (Intel Xeon).", "Our DFT code, r²SCAN DFPT permittivity and Born charges with their ground state (16 atoms, 3×3×3 k-mesh): 6.3 min on 16 vCPUs (AMD EPYC).", "Our DFT code, r²SCAN DFPT Γ-point phonons with their ground state (16 atoms, 3×3×3 k-mesh): 76 min on 16 vCPUs (AMD EPYC).", "pydefect, finite-size charge corrections, 31 runs: 2 to 3 s each on 4 vCPUs, summing to 70 s.", "Its runs, timed or not, include those on the perfect crystal, and the semilocal search for the defect's structures."]}}